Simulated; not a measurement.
{"series": "Capture at the levels of Ca_Ga–Li_Ga in wurtzite GaN", "what_changes": "the charge", "about": "These values are gathered from the members' own records, and the series may have further members that aren't given here. A pair of members is compared in the methods that have both. The methods disagree on it if two put it in opposite orders, each by more than any stated margin, and it's otherwise too close to tell if one is within that margin. Signs are counted likewise. A percentage is null where the mean size is within the margin. Agreement between methods doesn't show that they're right.", "quantities": [{"quantity": "the level above the valence band, in eV", "methods_and_checks": ["DFT, in supercells of 120 to 224 sites, with the screened hybrid HSE06, r²SCAN with 1/ε∞ of exact exchange (DD-r²SCAN), the middle-range hybrid HISS and plain r²SCAN. Each has its own band edges and its own curves, along the line between the two charges' minima. A small v is a vacancy. HSE06's levels passed their lab check, missing 55 measured ones, mostly in Si, Ge and GaN, by 0.13 eV on average (10% of the gap), while HISS's and r²SCAN's failed it. HSE06's differences within a host missed by 0.14 eV, nearly their own mean size, its only three in oxides were about 0.4 eV too shallow, and no gate oxide or silicon nitride was checked."], "members": [{"member": "(+1/0)", "note": "Its own record has further notes. The search for starts, in HSE06 or r²SCAN, met a state well under its own lowest Ca_Ga–Li_Ga(+1), at this charge or another, in which the host had rearranged further or another defect had formed. That state wasn't taken as a start.", "HSE06": 0.11, "DD-r²SCAN": 0.39, "HISS": 0.47}, {"member": "(-1/-2)", "note": "-1 is never the stable charge. Its own record has further notes.", "DD-r²SCAN": 1.29, "HISS": 1.42, "r²SCAN": 0.58}, {"member": "(-2/-3)", "note": "Its own record has further notes.", "HSE06": 2.16, "DD-r²SCAN": 2.46, "HISS": 2.61, "r²SCAN": 1.67}]}, {"quantity": "the mean of the two charges' relaxation energies, in eV", "methods_and_checks": ["DFT, in supercells of 120 to 224 sites, with the screened hybrid HSE06, r²SCAN with 1/ε∞ of exact exchange (DD-r²SCAN), the middle-range hybrid HISS and plain r²SCAN. Each has its own band edges and its own curves, along the line between the two charges' minima. A small v is a vacancy. These missed their lab check: 20 in HSE06, mostly in GaN, were too large by 0.17 eV on average (53% of their mean), as an offset and not a factor, though changes within a host were good to 28%."], "members": [{"member": "(+1/0)", "note": "Its own record has further notes. HSE06's and DD-r²SCAN's rest on an extended curve.", "HSE06": 0.59, "DD-r²SCAN": 0.66, "HISS": 0.75}, {"member": "(-1/-2)", "note": "-1 is never the stable charge. Its own record has further notes. HSE06's and DD-r²SCAN's rest on an extended curve.", "HSE06": 0.64, "DD-r²SCAN": 0.71, "HISS": 0.84, "r²SCAN": 0.23}, {"member": "(-2/-3)", "note": "Its own record has further notes.", "HSE06": 0.6, "DD-r²SCAN": 0.63, "HISS": 0.69, "r²SCAN": 0.49}], "agreement": {"margin": 0.03, "all methods": {"on_each_member's_sign": {"disagree": 0}}, "DD-r²SCAN against HSE06": {"on_each_member's_sign": {"disagree": 0}, "on_each_pair's_order": {"disagree": 0}, "mean_difference": 0.0567, "mean_absolute_difference_as_percent_of_the_mean_size": 9.3, "mean_absolute_difference_in_changes_between_members_as_percent_of_their_mean_size": 80.0}, "HISS against HSE06": {"on_each_member's_sign": {"disagree": 0}, "on_each_pair's_order": {"disagree": 0}, "mean_difference": 0.15, "mean_absolute_difference_as_percent_of_the_mean_size": 24.6, "mean_absolute_difference_in_changes_between_members_as_percent_of_their_mean_size": 220.0}, "r²SCAN against HSE06": {"on_each_member's_sign": {"disagree": 0}, "on_each_pair's_order": {"agree": 0}, "mean_difference": -0.26, "mean_absolute_difference_as_percent_of_the_mean_size": 41.9, "mean_absolute_difference_in_changes_between_members_as_percent_of_their_mean_size": 750.0}}}, {"quantity": "the classical barrier to capturing an electron, in eV, where the level is in the gap and the curves give one under 2.5", "methods_and_checks": ["DFT, in supercells of 120 to 224 sites, with the screened hybrid HSE06, r²SCAN with 1/ε∞ of exact exchange (DD-r²SCAN), the middle-range hybrid HISS and plain r²SCAN. Each has its own band edges and its own curves, along the line between the two charges' minima. A small v is a vacancy. These missed their lab check: half of 16 in HSE06 were 0.12 to 2.3 eV where the measured activation energy is under 0.09, so a high one doesn't show that the real capture is slow."], "members": [{"member": "(+1/0)", "note": "Its own record has further notes. HSE06's, DD-r²SCAN's and HISS's rest on an extended curve."}, {"member": "(-1/-2)", "note": "-1 is never the stable charge. Its own record has further notes. HSE06's, DD-r²SCAN's, HISS's and r²SCAN's rest on an extended curve."}, {"member": "(-2/-3)", "note": "Its own record has further notes.", "HSE06": 0.08, "r²SCAN": 0.01}]}, {"quantity": "the classical barrier to capturing a hole, in eV, where the level is in the gap and the curves give one under 2.5", "methods_and_checks": ["DFT, in supercells of 120 to 224 sites, with the screened hybrid HSE06, r²SCAN with 1/ε∞ of exact exchange (DD-r²SCAN), the middle-range hybrid HISS and plain r²SCAN. Each has its own band edges and its own curves, along the line between the two charges' minima. A small v is a vacancy. These missed their lab check: half of 16 in HSE06 were 0.12 to 2.3 eV where the measured activation energy is under 0.09, so a high one doesn't show that the real capture is slow."], "members": [{"member": "(+1/0)", "note": "Its own record has further notes. HSE06's and DD-r²SCAN's rest on an extended curve.", "HSE06": 0.09, "DD-r²SCAN": 0.02, "HISS": 0.02}, {"member": "(-1/-2)", "note": "-1 is never the stable charge. Its own record has further notes. HSE06's, DD-r²SCAN's, HISS's and r²SCAN's rest on an extended curve."}, {"member": "(-2/-3)", "note": "Its own record has further notes. HSE06's is 1.1 to 1.7, by where the extension begins. DD-r²SCAN's, HISS's and r²SCAN's rest on an extended curve. In HSE06 the range of the hole's barrier includes an extension from a point at which two orbitals seem to mix, which tends to be too high."}]}]}